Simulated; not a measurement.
{"material": "Cu(111) on BaF₂(111) (fluorite structure)", "family": "metal films on oxides and halides", "design": {"metal": "Cu(111)", "substrate": "BaF2(111)"}, "interface": "Cu(111) on BaF₂(111) (fluorite structure)", "metal_structure": "fcc", "model": "A clean film on a clean face, at 0 K. It is strained to a common cell with at least six of its atoms to a layer, and never to a smaller one or a multiple of that, even where the two lattices match, so it usually meets the face at many different sites. The work of adhesion is the work to part them, or twice the metal's surface energy if that is less. The contact angle follows from it by the Young–Dupré equation.", "method": "r²SCAN+rVV10 with PAW at 450 eV, in the DFT code. The learned potential PET-MAD searched for the face's reconstruction and the film's placing, and DFT relaxed the lowest that it found, with the ceramic's lower half held and the film's outer layers rigid. There is no dipole correction. Each material's crystal and surface energy, and an insulator's band edges, were calculated once beforehand, and aren't among this design's timed runs.", "check_against_measurements": {"summary": "The work of adhesion was compared with published wetting, mostly read at second hand (Harding 1970, Ogino 1973, Li 1992, Gladkikh 2015, and others). Nearly all is of liquid drops, whose works were divided by 0.78, the median ratio of the liquids' measured tensions to the calculated surface energies. On 46 pairs, changes were 0.73 J/m² off, against 0.84 for predicting none, but changes of substrate alone were no better than predicting none, and Fe, Co and Ni on silica came out about 1 J/m² too low. So the least change is supported only for a change of metal. A single contact angle, fitted to all pairs, does better, at 0.60. Pairs that reacted in the laboratory were left out, though some are allowed here, such as Ti on MgO. The angle was not scored, and the height and the barrier are unchecked. Three pairs that were found later, on Y₂O₃ and BaTiO₃, were missed by 0.4 to 0.6 J/m², and leave those figures nearly as they are. Only 16 of the listed crystals were compared, so the rest are unchecked, as are films of Sb, Bi and compounds.", "properties": {"work of adhesion": {"bar": "missed, with an error in a change of 0.73 J/m² where at most 0.45 was allowed, and 73% of signs right where 80% were needed", "least_change_taken_as_resolved": "0.8 J/m²"}}, "failed": {"a work of adhesion's change between two substrates": "an error in a change of 0.68 J/m², against a bar of 0.45 and 0.60 for predicting no change"}}, "known_limit": "The work to part is the strained film's, while the metal's surface energy is the unstrained one. The contact angle, the cap on the work of adhesion and any interface energy therefore mix the two, and may be biased where the strain changes the film's area by over 5%, as it does in this cell. The size of that bias wasn't calculated.", "work_of_adhesion_J_per_m2": 0.47, "work_to_part_J_per_m2": 0.47, "work_to_part_before_sides_relax_J_per_m2": 0.54, "work_to_part_by_PET_MAD_J_per_m2": 0.28, "given_back_as_sides_relax_J_per_m2": {"film": 0.05, "ceramic": 0.02}, "contact_angle_degrees": 138, "metal_surface_energy_J_per_m2": 1.85, "ceramic_surface_energy_mean_of_both_faces_J_per_m2": 0.43, "first_layer_above_highest_ceramic_atom_angstrom": 2.43, "first_layer_to_nearest_ceramic_atom": {"Cu–F": {"least_angstrom": 2.27, "mean_angstrom": 2.97, "film_atoms": 13, "film_atoms_near_the_least": 3, "near_means_within_angstrom": 0.35}, "Cu–Ba": {"least_angstrom": 3.49, "mean_angstrom": 3.72, "film_atoms": 13, "film_atoms_near_the_least": 10, "near_means_within_angstrom": 0.35}}, "in_the_top_angstrom_of_a_cell_of_the_bare_face": "1 F and 1 Ba", "area_angstrom2": 65.8, "film_principal_strains": [-0.0402, -0.0402], "angle_as_laid_between_film_shortest_in_plane_bond_and_face_shortest_repeat_degrees": 13.9, "k_mesh": [4, 4, 1], "electron_barrier_with_HSE06_edges_eV": 3.77, "ceramic_HSE06_gap_on_its_mesh_eV": 8.87, "barrier_range_over_the_middle_atoms_eV": 0.09, "barrier_definition": "The bulk's HSE06 conduction edge, lined up on the electrostatic potential at the slab's middle atoms, less the slab's r²SCAN+rVV10 Fermi level. The range is the span of those atoms' line-ups. That span is between single sites of a thin, relaxed slab, and isn't the mean's error. In 173 test designs the innermost atoms alone moved the mean by at most about 0.25 eV.", "bulk_HSE06_and_r2SCAN_edges_seconds_on_16_CPUs": 5, "structure_relaxed_by_PET_MAD": {"cell_angstrom": [[4.357, 7.546, 0.0], [-8.714, 0.0, 0.0], [0.0, 0.0, 28.597]], "elements": ["F", "F", "F", "F", "Ba", "Ba", "Ba", "Ba", "F", "F", "F", "F", "F", "F", "F", "F", "Ba", "Ba", "Ba", "Ba", "F", "F", "F", "F", "F", "F", "F", "F", "Ba", "Ba", "Ba", "Ba", "F", "F", "F", "F", "Cu", "Cu", "Cu", "Cu", "Cu", "Cu", "Cu", "Cu", "Cu", "Cu", "Cu", "Cu", "Cu", "Cu", "Cu", "Cu", "Cu", "Cu", "Cu", "Cu", "Cu", "Cu", "Cu", "Cu", "Cu", "Cu", "Cu", "Cu", "Cu", "Cu", "Cu", "Cu", "Cu", "Cu", "Cu", "Cu", "Cu", "Cu", "Cu", "Cu", "Cu", "Cu", "Cu", "Cu", "Cu", "Cu", "Cu", "Cu", "Cu", "Cu", "Cu", "Cu"], "positions_angstrom": [[0.006, 2.515, 5.5], [2.184, 6.288, 5.5], [-4.351, 2.515, 5.5], [-2.173, 6.288, 5.5], [-2.176, 1.257, 6.322], [0.002, 5.03, 6.322], [-6.533, 1.257, 6.322], [-4.355, 5.03, 6.322], [-4.351, 0.0, 7.232], [-2.172, 3.774, 7.232], [-8.708, 0.0, 7.232], [-6.529, 3.774, 7.232], [-2.177, 1.259, 8.972], [0.002, 5.032, 8.972], [-6.534, 1.259, 8.972], [-4.355, 5.032, 8.972], [-4.357, 0.0, 9.886], [-2.178, 3.773, 9.886], [0.0, 0.0, 9.886], [2.178, 3.773, 9.886], [0.015, 2.519, 10.833], [2.179, 6.291, 10.835], [-4.35, 2.515, 10.839], [-2.174, 6.28, 10.832], [0.004, 7.582, 12.592], [-2.184, 3.722, 12.595], [-4.338, 7.544, 12.589], [-6.466, 3.756, 12.598], [0.07, 2.521, 13.462], [2.166, 6.31, 13.466], [-4.332, 2.5, 13.491], [-2.173, 6.234, 13.461], [-2.067, 1.312, 14.45], [0.018, 5.028, 14.133], [-6.473, 1.14, 14.462], [-4.42, 5.04, 14.419], [-3.92, 1.083, 16.878], [-3.24, 3.408, 16.881], [-5.585, 2.836, 16.883], [-7.961, 2.254, 16.907], [-1.59, 1.645, 16.557], [-2.558, 5.746, 16.909], [-4.895, 5.147, 16.541], [-7.261, 4.563, 16.838], [-0.903, 3.988, 16.831], [-6.271, 0.534, 16.573], [-4.252, 7.471, 16.862], [2.124, 6.867, 16.912], [-0.224, 6.312, 16.809], [-2.56, 0.701, 18.935], [-1.889, 3.002, 18.901], [-4.243, 2.435, 18.967], [-6.589, 1.847, 18.932], [-8.956, 1.273, 18.927], [-1.224, 5.33, 18.955], [-3.58, 4.764, 18.937], [-5.908, 4.193, 18.906], [0.457, 3.603, 18.962], [-0.575, 7.66, 18.892], [-2.896, 7.1, 18.926], [-5.237, 6.483, 18.928], [1.109, 5.924, 18.958], [-1.224, 0.303, 21.041], [-0.553, 2.624, 21.041], [-2.899, 2.044, 21.041], [-5.245, 1.464, 21.041], [-7.591, 0.883, 21.041], [0.117, 4.946, 21.041], [-2.229, 4.366, 21.041], [-4.575, 3.786, 21.041], [-6.921, 3.205, 21.041], [0.787, 7.268, 21.041], [-1.559, 6.688, 21.041], [-3.905, 6.107, 21.041], [-6.251, 5.527, 21.041], [-3.905, 1.077, 23.097], [-3.235, 3.398, 23.097], [-5.581, 2.818, 23.097], [-7.926, 2.238, 23.097], [-1.559, 1.657, 23.097], [-2.564, 5.72, 23.097], [-4.91, 5.14, 23.097], [-7.256, 4.56, 23.097], [-0.889, 3.979, 23.097], [-6.251, 0.496, 23.097], [-4.24, 7.462, 23.097], [2.128, 6.881, 23.097], [-0.218, 6.301, 23.097]]}, "structure_relaxed_by_DFT": {"cell_angstrom": [[4.357, 7.546, 0.0], [-8.714, 0.0, 0.0], [0.0, 0.0, 28.597]], "elements": ["F", "F", "F", "F", "Ba", "Ba", "Ba", "Ba", "F", "F", "F", "F", "F", "F", "F", "F", "Ba", "Ba", "Ba", "Ba", "F", "F", "F", "F", "F", "F", "F", "F", "Ba", "Ba", "Ba", "Ba", "F", "F", "F", "F", "Cu", "Cu", "Cu", "Cu", "Cu", "Cu", "Cu", "Cu", "Cu", "Cu", "Cu", "Cu", "Cu", "Cu", "Cu", "Cu", "Cu", "Cu", "Cu", "Cu", "Cu", "Cu", "Cu", "Cu", "Cu", "Cu", "Cu", "Cu", "Cu", "Cu", "Cu", "Cu", "Cu", "Cu", "Cu", "Cu", "Cu", "Cu", "Cu", "Cu", "Cu", "Cu", "Cu", "Cu", "Cu", "Cu", "Cu", "Cu", "Cu", "Cu", "Cu", "Cu"], "positions_angstrom": [[0.006, 2.515, 5.5], [2.184, 6.288, 5.5], [-4.351, 2.515, 5.5], [-2.173, 6.288, 5.5], [-2.176, 1.257, 6.322], [0.002, 5.03, 6.322], [-6.533, 1.257, 6.322], [-4.355, 5.03, 6.322], [-4.351, 0.0, 7.232], [-2.172, 3.774, 7.232], [-8.708, 0.0, 7.232], [-6.529, 3.774, 7.232], [-2.177, 1.259, 8.972], [0.002, 5.032, 8.972], [-6.534, 1.259, 8.972], [-4.355, 5.032, 8.972], [-4.357, 0.0, 9.886], [-2.178, 3.773, 9.886], [0.0, 0.0, 9.886], [2.178, 3.773, 9.886], [0.008, 2.516, 10.8], [2.177, 6.29, 10.801], [-4.354, 2.514, 10.804], [-2.177, 6.283, 10.8], [0.003, 7.581, 12.551], [-2.199, 3.736, 12.553], [-4.348, 7.538, 12.546], [-6.479, 3.757, 12.554], [0.048, 2.516, 13.437], [2.167, 6.306, 13.439], [-4.343, 2.504, 13.47], [-2.176, 6.253, 13.438], [-2.103, 1.296, 14.367], [0.01, 5.026, 14.078], [-6.5, 1.18, 14.353], [-4.413, 5.04, 14.368], [-3.928, 1.088, 16.854], [-3.247, 3.408, 16.863], [-5.592, 2.838, 16.862], [-7.957, 2.258, 16.873], [-1.589, 1.655, 16.614], [-2.567, 5.742, 16.88], [-4.906, 5.152, 16.582], [-7.268, 4.57, 16.82], [-0.906, 3.992, 16.814], [-6.275, 0.526, 16.632], [-4.257, 7.476, 16.843], [2.114, 6.877, 16.881], [-0.233, 6.316, 16.803], [-2.57, 0.708, 18.916], [-1.901, 3.014, 18.9], [-4.252, 2.444, 18.946], [-6.598, 1.857, 18.918], [-8.962, 1.283, 18.907], [-1.234, 5.34, 18.938], [-3.59, 4.77, 18.916], [-5.919, 4.198, 18.898], [0.445, 3.61, 18.938], [-0.578, 7.669, 18.897], [-2.905, 7.104, 18.912], [-5.248, 6.492, 18.908], [1.102, 5.929, 18.938], [-1.23, 0.304, 21.022], [-0.559, 2.626, 21.022], [-2.905, 2.045, 21.022], [-5.251, 1.465, 21.022], [-7.597, 0.884, 21.022], [0.111, 4.948, 21.022], [-2.235, 4.367, 21.022], [-4.581, 3.787, 21.022], [-6.927, 3.206, 21.022], [0.781, 7.27, 21.022], [-1.565, 6.689, 21.022], [-3.911, 6.108, 21.022], [-6.257, 5.528, 21.022], [-3.911, 1.078, 23.078], [-3.24, 3.4, 23.078], [-5.586, 2.819, 23.078], [-7.932, 2.239, 23.078], [-1.565, 1.658, 23.078], [-2.57, 5.722, 23.078], [-4.916, 5.141, 23.078], [-7.262, 4.561, 23.078], [-0.894, 3.98, 23.078], [-6.257, 0.497, 23.078], [-4.246, 7.463, 23.078], [2.122, 6.882, 23.078], [-0.224, 6.302, 23.078]]}, "run_times": ["search of a film's placings with PET-MAD (88 atoms): 92 s on 16 vCPUs (AMD EPYC).", "r²SCAN+rVV10 relaxation of a slab, 5 runs (36 to 88 atoms): 46 to 1,028 s each on 16 vCPUs (AMD EPYC, Intel Xeon).", "r²SCAN+rVV10 levels of a slab (88 atoms): 129 s on 16 vCPUs (AMD EPYC)."]}